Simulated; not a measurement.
{"series": "Defects on Ge's site in ordered SiGe, at a charge of −1, as scatterers of heat", "what_changes": "the guest", "about": "These values are gathered from the members' own records, and the series may have further members that aren't given here. A pair of members is compared in the methods that have both. The methods disagree on it if two put it in opposite orders, each by more than any stated margin, and it's otherwise too close to tell if one is within that margin. Signs are counted likewise. A percentage is null where the mean size is within the margin. Agreement between methods doesn't show that they're right.", "quantities": [{"quantity": "the thermal resistivity that 1e20 defects per cm³ add at 300 K, in m K/kW", "methods_and_checks": ["Each value is from VASP's force constants in that method, our T-matrix for one defect, and phono3py's Boltzmann equation, with our own sum over the three lowest branches. HSE06 and PBEsol take part of their force constants from r²SCAN, so the three aren't independent. Scattering by free carriers is left out, and for dopants that give them the measured added resistivity is typically four times r²SCAN's. For other impurities r²SCAN's is typically off by a factor of 1.6, either way. Both missed our pass mark of 1.5. Defects nearly always lower the conductivity, so the tally of signs says little here."], "members": [{"member": "B", "r²SCAN": 5.05, "HSE06": 4.93, "PBEsol": 5.71}, {"member": "N", "note": "In r²SCAN the guest has moved 0.8 Å off the site of the Ge that it replaces, so it isn't a plain substitution.", "r²SCAN": 22.9}, {"member": "O", "note": "It's rough in PBEsol, for a reason that its own record gives. In r²SCAN the guest has moved 1.2 Å off the site of the Ge that it replaces, so it isn't a plain substitution, and is more like an interstitial beside a vacancy.", "r²SCAN": 20.5, "HSE06": 19.9, "PBEsol": 26.0}, {"member": "Al", "r²SCAN": 3.63, "HSE06": 3.49, "PBEsol": 3.94}, {"member": "V", "r²SCAN": 9.97, "HSE06": 9.89, "PBEsol": 12.3}, {"member": "Cr", "note": "It's rough in r²SCAN and PBEsol, for a reason that its own record gives.", "r²SCAN": 28.2, "PBEsol": 29.6}, {"member": "Fe", "note": "It's rough in every method, for a reason that its own record gives.", "r²SCAN": 23.4, "HSE06": 22.4, "PBEsol": 21.2}, {"member": "Cu", "note": "It's rough in r²SCAN and HSE06, for a reason that its own record gives.", "r²SCAN": 19.4, "HSE06": 19.1}, {"member": "Ga", "r²SCAN": 0.838, "HSE06": 0.983, "PBEsol": 0.934}, {"member": "Nb", "r²SCAN": 11.7, "HSE06": 11.5, "PBEsol": 13.9}, {"member": "Ag", "note": "It's rough in r²SCAN and HSE06, for a reason that its own record gives.", "r²SCAN": 20.4, "HSE06": 20.3}, {"member": "In", "r²SCAN": 8.25, "HSE06": 7.83, "PBEsol": 8.63}, {"member": "La", "note": "It's rough in every method, for a reason that its own record gives. In r²SCAN the guest has moved 1.1 Å off the site of the Ge that it replaces, so it isn't a plain substitution, and is more like an interstitial beside a vacancy.", "r²SCAN": 34.7, "HSE06": 32.4, "PBEsol": 37.4}, {"member": "Ta", "r²SCAN": 17.0, "HSE06": 16.2, "PBEsol": 18.5}, {"member": "Re", "r²SCAN": 12.1, "HSE06": 11.6, "PBEsol": 13.0}, {"member": "Au", "note": "It's rough in every method, for a reason that its own record gives.", "r²SCAN": 23.6, "HSE06": 22.4, "PBEsol": 26.5}], "agreement": {"all methods": {"on_each_member's_sign": {"agree": 15, "disagree": 0}, "on_each_pair's_order": {"agree": 99, "disagree": 3, "too_close_to_tell": 1}}, "HSE06 against r²SCAN": {"on_each_member's_sign": {"agree": 14, "disagree": 0}, "on_each_pair's_order": {"agree": 89, "disagree": 1, "too_close_to_tell": 1}, "mean_difference": -0.544, "mean_absolute_difference_as_percent_of_the_mean_size": 3.8, "mean_absolute_difference_in_changes_between_members_as_percent_of_their_mean_size": 6.1}, "PBEsol against r²SCAN": {"on_each_member's_sign": {"agree": 13, "disagree": 0}, "on_each_pair's_order": {"agree": 76, "disagree": 2}, "mean_difference": 1.44, "mean_absolute_difference_as_percent_of_the_mean_size": 11.6, "mean_absolute_difference_in_changes_between_members_as_percent_of_their_mean_size": 16.8}}}, {"quantity": "the fall in the conductivity, as a mean over directions, at 300 K with 1e20 defects per cm³, in per cent", "methods_and_checks": ["Each value is from VASP's force constants in that method, our T-matrix for one defect, and phono3py's Boltzmann equation, with our own sum over the three lowest branches. HSE06 and PBEsol take part of their force constants from r²SCAN, so the three aren't independent. Scattering by free carriers is left out, and for dopants that give them the measured added resistivity is typically four times r²SCAN's. For other impurities r²SCAN's is typically off by a factor of 1.6, either way. Both missed our pass mark of 1.5. Defects nearly always lower the conductivity, so the tally of signs says little here."], "members": [{"member": "B", "r²SCAN": 39.2, "HSE06": 39.7, "PBEsol": 38.0}, {"member": "N", "note": "In r²SCAN the guest has moved 0.8 Å off the site of the Ge that it replaces, so it isn't a plain substitution.", "r²SCAN": 74.6}, {"member": "O", "note": "It's rough in PBEsol, for a reason that its own record gives. In r²SCAN the guest has moved 1.2 Å off the site of the Ge that it replaces, so it isn't a plain substitution, and is more like an interstitial beside a vacancy.", "r²SCAN": 72.4, "HSE06": 72.6, "PBEsol": 73.6}, {"member": "Al", "r²SCAN": 31.7, "HSE06": 31.8, "PBEsol": 29.7}, {"member": "V", "r²SCAN": 56.0, "HSE06": 56.9, "PBEsol": 56.9}, {"member": "Cr", "note": "It's rough in r²SCAN and PBEsol, for a reason that its own record gives.", "r²SCAN": 78.3, "PBEsol": 76.0}, {"member": "Fe", "note": "It's rough in every method, for a reason that its own record gives.", "r²SCAN": 74.9, "HSE06": 74.9, "PBEsol": 69.5}, {"member": "Cu", "note": "It's rough in r²SCAN and HSE06, for a reason that its own record gives.", "r²SCAN": 71.3, "HSE06": 71.8}, {"member": "Ga", "r²SCAN": 9.7, "HSE06": 11.6, "PBEsol": 9.1}, {"member": "Nb", "r²SCAN": 60.0, "HSE06": 60.6, "PBEsol": 60.0}, {"member": "Ag", "note": "It's rough in r²SCAN and HSE06, for a reason that its own record gives.", "r²SCAN": 72.3, "HSE06": 73.0}, {"member": "In", "r²SCAN": 51.3, "HSE06": 51.1, "PBEsol": 48.1}, {"member": "La", "note": "It's rough in every method, for a reason that its own record gives. In r²SCAN the guest has moved 1.1 Å off the site of the Ge that it replaces, so it isn't a plain substitution, and is more like an interstitial beside a vacancy.", "r²SCAN": 81.6, "HSE06": 81.2, "PBEsol": 80.1}, {"member": "Ta", "r²SCAN": 68.5, "HSE06": 68.4, "PBEsol": 66.5}, {"member": "Re", "r²SCAN": 60.8, "HSE06": 60.7, "PBEsol": 58.2}, {"member": "Au", "note": "It's rough in every method, for a reason that its own record gives.", "r²SCAN": 75.1, "HSE06": 74.9, "PBEsol": 74.0}], "agreement": {"margin": 1.0, "all methods": {"on_each_member's_sign": {"agree": 15, "disagree": 0}, "on_each_pair's_order": {"agree": 96, "disagree": 1, "too_close_to_tell": 6}}, "HSE06 against r²SCAN": {"on_each_member's_sign": {"agree": 14, "disagree": 0}, "on_each_pair's_order": {"agree": 86, "disagree": 0, "too_close_to_tell": 5}, "mean_difference": 0.314, "mean_absolute_difference_as_percent_of_the_mean_size": 0.8, "mean_absolute_difference_in_changes_between_members_as_percent_of_their_mean_size": 3.0}, "PBEsol against r²SCAN": {"on_each_member's_sign": {"agree": 13, "disagree": 0}, "on_each_pair's_order": {"agree": 74, "disagree": 1, "too_close_to_tell": 3}, "mean_difference": -1.52, "mean_absolute_difference_as_percent_of_the_mean_size": 3.2, "mean_absolute_difference_in_changes_between_members_as_percent_of_their_mean_size": 8.5}}}, {"quantity": "the guest's mean stiffness against being moved alone, as a change in per cent from that of the atom that it replaces", "methods_and_checks": ["Each value is from VASP's force constants in that method, our T-matrix for one defect, and phono3py's Boltzmann equation, with our own sum over the three lowest branches. HSE06 and PBEsol take part of their force constants from r²SCAN, so the three aren't independent. Scattering by free carriers is left out, and for dopants that give them the measured added resistivity is typically four times r²SCAN's. For other impurities r²SCAN's is typically off by a factor of 1.6, either way. Both missed our pass mark of 1.5."], "members": [{"member": "B", "r²SCAN": -2.0, "HSE06": -1.0, "PBEsol": 4.0}, {"member": "N", "note": "In r²SCAN the guest has moved 0.8 Å off the site of the Ge that it replaces, so it isn't a plain substitution.", "r²SCAN": 10.0}, {"member": "O", "note": "It's rough in PBEsol, for a reason that its own record gives. In r²SCAN the guest has moved 1.2 Å off the site of the Ge that it replaces, so it isn't a plain substitution, and is more like an interstitial beside a vacancy.", "r²SCAN": 18.0, "HSE06": 17.0, "PBEsol": 14.0}, {"member": "Al", "r²SCAN": -8.0, "HSE06": -10.0, "PBEsol": -8.0}, {"member": "V", "r²SCAN": -3.0, "HSE06": -7.0, "PBEsol": 0.0}, {"member": "Cr", "note": "It's rough in r²SCAN and PBEsol, for a reason that its own record gives.", "r²SCAN": -14.0, "PBEsol": -6.0}, {"member": "Fe", "note": "It's rough in every method, for a reason that its own record gives.", "r²SCAN": 14.0, "HSE06": -16.0, "PBEsol": 33.0}, {"member": "Cu", "note": "It's rough in r²SCAN and HSE06, for a reason that its own record gives.", "r²SCAN": -27.0, "HSE06": -35.0}, {"member": "Ga", "r²SCAN": -12.0, "HSE06": -14.0, "PBEsol": -11.0}, {"member": "Nb", "r²SCAN": 10.0, "HSE06": 7.0, "PBEsol": 13.0}, {"member": "Ag", "note": "It's rough in r²SCAN and HSE06, for a reason that its own record gives.", "r²SCAN": -30.0, "HSE06": -33.0}, {"member": "In", "r²SCAN": -14.0, "HSE06": -15.0, "PBEsol": -13.0}, {"member": "La", "note": "It's rough in every method, for a reason that its own record gives. In r²SCAN the guest has moved 1.1 Å off the site of the Ge that it replaces, so it isn't a plain substitution, and is more like an interstitial beside a vacancy.", "r²SCAN": -40.0, "HSE06": -40.0, "PBEsol": -37.0}, {"member": "Ta", "r²SCAN": 26.0, "HSE06": 22.0, "PBEsol": 28.0}, {"member": "Re", "r²SCAN": 78.0, "HSE06": 74.0, "PBEsol": 85.0}, {"member": "Au", "note": "It's rough in every method, for a reason that its own record gives.", "r²SCAN": -14.0, "HSE06": -17.0, "PBEsol": -9.0}], "agreement": {"margin": 2.0, "all methods": {"on_each_member's_sign": {"agree": 12, "disagree": 1, "too_close_to_tell": 2}, "on_each_pair's_order": {"agree": 83, "disagree": 6, "too_close_to_tell": 14}}, "HSE06 against r²SCAN": {"on_each_member's_sign": {"agree": 12, "disagree": 1, "too_close_to_tell": 1}, "on_each_pair's_order": {"agree": 79, "disagree": 4, "too_close_to_tell": 8}, "mean_difference": -4.57, "mean_absolute_difference_as_percent_of_the_mean_size": 22.3, "mean_absolute_difference_in_changes_between_members_as_percent_of_their_mean_size": 19.0}, "PBEsol against r²SCAN": {"on_each_member's_sign": {"agree": 11, "disagree": 0, "too_close_to_tell": 2}, "on_each_pair's_order": {"agree": 66, "disagree": 2, "too_close_to_tell": 10}, "mean_difference": 4.15, "mean_absolute_difference_as_percent_of_the_mean_size": 24.5, "mean_absolute_difference_in_changes_between_members_as_percent_of_their_mean_size": 19.1}}}]}